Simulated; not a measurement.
{"material": "monolayer MoS₂ on HfTe₂", "family": "contacts to monolayer semiconductors", "design": {"channel": "MoS2", "contact": "HfTe2", "face": null}, "system": "monolayer MoS₂ on HfTe₂", "channel": "MoS₂", "contact": "HfTe₂", "contact_structure": "1T", "contact_face": "(0001)", "method": "One unstrained sheet on a slab of the contact, relaxed in r²SCAN+rVV10 by our DFT code, with 0.1 eV of Gaussian smearing, from a structure that the learned potential PET-MAD had chosen and relaxed. The free sheet's HSE06 band edges, with spin–orbit shifts from r²SCAN in VASP, are placed by the electrostatic potential at the sheet's innermost atoms. The values are the cells' weighted mean.", "check_against_measurements": {"summary": "Against published spectra of 18 monolayers on clean conductors (such as those of Bruix et al.), hole barriers were 0.20 eV off (root mean square, and 0.64 at worst), and the change from one channel to another 0.13 eV off, while three monolayer transistors' electron barriers (Xing et al. and Liu et al.) were 0.16 to 0.63 eV under the calculated ones. The change from one contact to another is much less sure: in those spectra it was 0.23 eV off, no better than predicting no change (0.20), and in devices, mostly of thicker flakes that were calculated as one sheet, it was 0.34 eV off against 0.42, a gain that rests on one laboratory's series, with only 5 of 14 large calculated changes measured at half their size or more. One more measured contact gave no result, as its relaxation didn't settle. A later comparison, with one spectrum each of MoSSe, WSSe, PtTe₂, phosphorene, arsenene and PbI₂ (such as that of Sakano et al.), was worse: their hole barriers were 0.38 eV off (0.73 for phosphorene), and a change of channel 0.41 eV, against 0.73 for predicting none. Beyond those, only the dichalcogenides of Mo and W, PtSe₂, InSe and GaSe were compared. The other properties, the metallic compounds and most of the other contacts weren't.", "properties": {"electron barrier": {"bar": "missed, with an error of 0.23 eV in a change of contact in spectra, against 0.20 for predicting no change, though it met the bar in devices and, over all the spectra, for a change of channel", "least_change_taken_as_resolved": "0.45 eV"}, "hole barrier": {"bar": "missed, with an error of 0.23 eV in a change of contact in spectra, against 0.20 for predicting no change, though it met the bar in devices and, over all the spectra, for a change of channel", "least_change_taken_as_resolved": "0.45 eV"}}, "failed": {"a barrier's change between two contacts, against spectra": "an error in a change of 0.23 eV, against a bar of 0.40 and 0.20 for predicting no change, though it beat that against devices"}}, "limits": "This is an ideal, clean and static contact to an undoped sheet, unlike a metal that is evaporated straight onto one. The free sheet's edges are moved rigidly, which leaves out the contact's screening of the gap and the mixing of their states. Barriers read from transistors can be far lower. Only pure Fe, Co and Ni have spin, and no charge density wave is looked for, though a contact's free top layer can relax into one. The sheet can shift one thin slab's work function by up to about 0.3 eV.", "definitions": "The electron barrier is the sheet's conduction edge less the Fermi level, and the hole barrier the Fermi level less its valence edge. The spacing is between the two facing planes of atoms. The work of separation parts the two without letting either relax.", "free_sheet": {"structure": "2H", "lattice_A": [3.172, 3.172], "ionisation_energy_eV": 6.305, "electron_affinity_eV": 4.228}, "values": {"electron_barrier_eV": 0.696, "hole_barrier_eV": 1.382, "work_function_of_slab_underside_eV": 4.888, "vacuum_level_change_on_adding_sheet_eV": 0.04, "rigid_work_of_separation_J_per_m2": 0.264, "spacing_between_outer_planes_A": 3.509}, "cells": [{"contact_thickness": "2 layers", "contact_strains": [0.004, 0.004], "area_A2": 165.59, "weight": 1, "values": {"electron_barrier_eV": 0.696, "hole_barrier_eV": 1.382, "work_function_of_slab_underside_eV": 4.888, "vacuum_level_change_on_adding_sheet_eV": 0.04, "rigid_work_of_separation_J_per_m2": 0.264, "spacing_between_outer_planes_A": 3.509}, "largest_force_eV_per_A": 0.008, "structure_from_learned_potential": {"cell_A": [[-1.586, -13.736, 0.0], [11.103, -8.242, 0.0], [0.0, 0.0, 31.131]], "symbols": ["Mo", "S", "S", "Mo", "S", "S", "Mo", "S", "S", "Mo", "S", "S", "Mo", "S", "S", "Mo", "S", "S", "Mo", "S", "S", "Mo", "S", "S", "Mo", "S", "S", "Mo", "S", "S", "Mo", "S", "S", "Mo", "S", "S", "Mo", "S", "S", "Mo", "S", "S", "Mo", "S", "S", "Mo", "S", "S", "Mo", "S", "S", "Mo", "S", "S", "Mo", "S", "S", "Te", "Te", "Te", "Te", "Te", "Te", "Te", "Te", "Te", "Te", "Te", "Te", "Hf", "Hf", "Hf", "Hf", "Hf", "Hf", "Hf", "Hf", "Hf", "Hf", "Hf", "Hf", "Te", "Te", "Te", "Te", "Te", "Te", "Te", "Te", "Te", "Te", "Te", "Te", "Te", "Te", "Te", "Te", "Te", "Te", "Te", "Te", "Te", "Te", "Te", "Te", "Hf", "Hf", "Hf", "Hf", "Hf", "Hf", "Hf", "Hf", "Hf", "Hf", "Hf", "Hf", "Te", "Te", "Te", "Te", "Te", "Te", "Te", "Te", "Te", "Te", "Te", "Te"], "positions_A": [[3.972, -27.95, 22.524], [3.965, -26.113, 24.075], [3.978, -26.123, 20.963], [2.386, -25.199, 22.511], [2.398, -23.372, 24.074], [2.371, -23.358, 20.963], [0.799, -22.449, 22.541], [0.814, -20.619, 24.103], [0.778, -20.614, 20.996], [8.732, -30.693, 22.569], [8.729, -28.862, 24.131], [8.73, -28.862, 21.026], [7.143, -27.95, 22.568], [7.134, -26.101, 24.103], [7.149, -26.136, 20.996], [5.556, -25.202, 22.523], [5.555, -23.36, 24.065], [5.557, -23.378, 20.952], [3.97, -22.451, 22.505], [3.977, -20.623, 24.065], [3.963, -20.613, 20.952], [2.383, -19.702, 22.523], [2.388, -17.869, 24.075], [2.376, -17.874, 20.963], [0.796, -16.957, 22.524], [0.801, -15.118, 24.067], [0.793, -15.132, 20.954], [10.314, -27.945, 22.568], [10.32, -26.099, 24.103], [10.304, -26.13, 20.996], [8.726, -25.201, 22.541], [8.726, -23.354, 24.074], [8.73, -23.384, 20.963], [7.142, -22.454, 22.506], [7.137, -20.625, 24.066], [7.155, -20.615, 20.953], [5.558, -19.706, 22.506], [5.546, -17.883, 24.075], [5.573, -17.865, 20.964], [3.971, -16.959, 22.512], [3.962, -15.128, 24.067], [3.981, -15.128, 20.954], [2.385, -14.21, 22.503], [2.391, -12.385, 24.067], [2.382, -12.369, 20.954], [0.801, -11.461, 22.525], [0.81, -9.643, 24.105], [0.792, -9.612, 20.997], [10.315, -22.452, 22.511], [10.317, -20.626, 24.076], [10.32, -20.61, 20.964], [8.732, -19.705, 22.525], [8.721, -17.887, 24.105], [8.746, -17.858, 20.998], [7.146, -16.96, 22.543], [7.127, -15.129, 24.104], [7.165, -15.129, 20.997], [0.008, -0.001, 17.395], [-0.783, -6.871, 17.384], [1.604, -3.662, 17.392], [0.803, -10.544, 17.392], [3.192, -7.338, 17.39], [5.56, -4.128, 17.395], [2.389, -14.198, 17.398], [4.772, -10.992, 17.395], [7.147, -7.788, 17.391], [6.347, -14.65, 17.391], [8.736, -11.438, 17.39], [7.928, -18.323, 17.39], [1.864, -1.373, 15.657], [1.073, -8.253, 15.66], [3.449, -5.046, 15.657], [2.66, -11.915, 15.657], [5.04, -8.711, 15.65], [7.406, -5.501, 15.65], [4.235, -15.574, 15.657], [6.624, -12.366, 15.656], [9.003, -9.156, 15.65], [8.2, -16.031, 15.66], [10.59, -12.819, 15.659], [9.789, -19.692, 15.657], [0.54, -12.822, 13.914], [1.332, -5.958, 13.916], [2.124, -16.488, 13.914], [2.918, -9.623, 13.912], [5.294, -6.416, 13.908], [6.088, -16.943, 13.912], [4.506, -13.283, 13.913], [6.888, -10.078, 13.907], [7.677, -20.604, 13.908], [8.473, -13.739, 13.916], [10.853, -10.533, 13.912], [10.055, -17.401, 13.917], [0.0, 0.0, 10.483], [-0.793, -6.868, 10.483], [1.586, -3.663, 10.483], [0.793, -10.531, 10.483], [3.172, -7.326, 10.483], [5.552, -4.121, 10.483], [2.379, -14.194, 10.483], [4.758, -10.989, 10.483], [7.138, -7.784, 10.483], [6.345, -14.652, 10.483], [8.724, -11.447, 10.483], [7.931, -18.315, 10.483], [1.85, -1.374, 8.744], [1.057, -8.242, 8.744], [3.437, -5.037, 8.744], [2.644, -11.905, 8.744], [5.023, -8.7, 8.744], [7.402, -5.495, 8.744], [4.23, -15.568, 8.744], [6.609, -12.363, 8.744], [8.988, -9.158, 8.744], [8.195, -16.026, 8.744], [10.574, -12.821, 8.744], [9.781, -19.689, 8.744], [0.529, -12.821, 7.0], [1.322, -5.952, 7.0], [2.115, -16.484, 7.0], [2.908, -9.616, 7.0], [5.287, -6.41, 7.0], [6.08, -16.942, 7.0], [4.494, -13.279, 7.0], [6.873, -10.073, 7.0], [7.666, -20.605, 7.0], [8.46, -13.736, 7.0], [10.839, -10.531, 7.0], [10.046, -17.4, 7.0]]}, "structure_after_dft": {"cell_A": [[-1.586, -13.736, 0.0], [11.103, -8.242, 0.0], [0.0, 0.0, 31.131]], "symbols": ["Mo", "S", "S", "Mo", "S", "S", "Mo", "S", "S", "Mo", "S", "S", "Mo", "S", "S", "Mo", "S", "S", "Mo", "S", "S", "Mo", "S", "S", "Mo", "S", "S", "Mo", "S", "S", "Mo", "S", "S", "Mo", "S", "S", "Mo", "S", "S", "Mo", "S", "S", "Mo", "S", "S", "Mo", "S", "S", "Mo", "S", "S", "Mo", "S", "S", "Mo", "S", "S", "Te", "Te", "Te", "Te", "Te", "Te", "Te", "Te", "Te", "Te", "Te", "Te", "Hf", "Hf", "Hf", "Hf", "Hf", "Hf", "Hf", "Hf", "Hf", "Hf", "Hf", "Hf", "Te", "Te", "Te", "Te", "Te", "Te", "Te", "Te", "Te", "Te", "Te", "Te", "Te", "Te", "Te", "Te", "Te", "Te", "Te", "Te", "Te", "Te", "Te", "Te", "Hf", "Hf", "Hf", "Hf", "Hf", "Hf", "Hf", "Hf", "Hf", "Hf", "Hf", "Hf", "Te", "Te", "Te", "Te", "Te", "Te", "Te", "Te", "Te", "Te", "Te", "Te"], "positions_A": [[3.973, -27.949, 22.439], [3.965, -26.114, 23.989], [3.981, -26.122, 20.876], [2.388, -25.198, 22.424], [2.402, -23.373, 23.991], [2.371, -23.355, 20.878], [0.802, -22.447, 22.464], [0.819, -20.618, 24.026], [0.775, -20.612, 20.917], [8.734, -30.692, 22.496], [8.73, -28.861, 24.058], [8.731, -28.861, 20.955], [7.144, -27.948, 22.494], [7.134, -26.098, 24.024], [7.15, -26.139, 20.916], [5.558, -25.201, 22.442], [5.557, -23.359, 23.982], [5.558, -23.378, 20.868], [3.972, -22.45, 22.423], [3.979, -20.621, 23.982], [3.962, -20.613, 20.868], [2.384, -19.701, 22.442], [2.39, -17.864, 23.989], [2.373, -17.876, 20.876], [0.796, -16.954, 22.44], [0.803, -15.114, 23.978], [0.792, -15.132, 20.863], [10.314, -27.943, 22.495], [10.322, -26.092, 24.024], [10.3, -26.133, 20.916], [8.727, -25.198, 22.462], [8.729, -23.35, 23.99], [8.728, -23.384, 20.877], [7.144, -22.451, 22.422], [7.139, -20.624, 23.982], [7.155, -20.613, 20.868], [5.559, -19.704, 22.423], [5.545, -17.881, 23.99], [5.575, -17.865, 20.877], [3.971, -16.958, 22.424], [3.962, -15.127, 23.978], [3.983, -15.127, 20.863], [2.386, -14.208, 22.413], [2.394, -12.385, 23.978], [2.383, -12.366, 20.864], [0.803, -11.458, 22.441], [0.815, -9.645, 24.025], [0.792, -9.606, 20.917], [10.316, -22.449, 22.424], [10.321, -20.626, 23.99], [10.32, -20.606, 20.876], [8.734, -19.702, 22.442], [8.722, -17.889, 24.026], [8.75, -17.854, 20.917], [7.147, -16.959, 22.462], [7.124, -15.13, 24.024], [7.17, -15.13, 20.915], [0.006, 0.0, 17.385], [-0.789, -6.869, 17.369], [1.602, -3.657, 17.378], [0.798, -10.547, 17.378], [3.187, -7.336, 17.378], [5.554, -4.122, 17.384], [2.384, -14.196, 17.385], [4.764, -10.993, 17.385], [7.142, -7.785, 17.388], [6.337, -14.647, 17.378], [8.73, -11.435, 17.379], [7.922, -18.321, 17.378], [1.856, -1.369, 15.64], [1.065, -8.249, 15.646], [3.443, -5.041, 15.643], [2.652, -11.91, 15.64], [5.033, -8.706, 15.643], [7.399, -5.498, 15.643], [4.229, -15.57, 15.64], [6.615, -12.361, 15.643], [8.994, -9.151, 15.643], [8.192, -16.027, 15.646], [10.582, -12.815, 15.646], [9.782, -19.69, 15.643], [0.532, -12.821, 13.903], [1.327, -5.955, 13.91], [2.118, -16.486, 13.903], [2.914, -9.619, 13.905], [5.291, -6.414, 13.903], [6.082, -16.943, 13.905], [4.5, -13.28, 13.903], [6.88, -10.074, 13.903], [7.669, -20.604, 13.903], [8.465, -13.736, 13.91], [10.844, -10.53, 13.905], [10.048, -17.4, 13.91], [0.0, 0.0, 10.625], [-0.793, -6.868, 10.625], [1.586, -3.663, 10.625], [0.793, -10.531, 10.625], [3.172, -7.326, 10.625], [5.552, -4.121, 10.625], [2.379, -14.194, 10.625], [4.758, -10.989, 10.625], [7.138, -7.784, 10.625], [6.345, -14.652, 10.625], [8.724, -11.447, 10.625], [7.931, -18.315, 10.625], [1.85, -1.374, 8.889], [1.057, -8.242, 8.889], [3.437, -5.037, 8.889], [2.644, -11.905, 8.889], [5.023, -8.7, 8.889], [7.402, -5.495, 8.889], [4.23, -15.568, 8.889], [6.609, -12.363, 8.889], [8.988, -9.158, 8.889], [8.195, -16.026, 8.889], [10.574, -12.821, 8.889], [9.781, -19.689, 8.889], [0.529, -12.821, 7.149], [1.322, -5.952, 7.149], [2.115, -16.484, 7.149], [2.908, -9.616, 7.149], [5.287, -6.41, 7.149], [6.08, -16.942, 7.149], [4.494, -13.279, 7.149], [6.873, -10.073, 7.149], [7.666, -20.605, 7.149], [8.46, -13.736, 7.149], [10.839, -10.531, 7.149], [10.046, -17.4, 7.149]]}}], "run_times": ["starting structure from the learned potential PET-MAD (129 atoms): 44 s on 16 vCPUs (AMD EPYC).", "r²SCAN+rVV10 relaxation in our DFT code (129 atoms): 839 s on 60 vCPUs (AMD EPYC).", "r²SCAN+rVV10 single point in our DFT code (129 atoms): 261 s on 60 vCPUs (AMD EPYC).", "r²SCAN+rVV10 single points on the whole and its two parts in our DFT code (129 atoms): 425 s on 60 vCPUs (Intel Xeon)."]}